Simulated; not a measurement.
{"formula": "Y5Co2Ge", "space_group": "I4/mcm", "property": "magnetic ground state among collinear orders", "method": {"name": "r²SCAN", "program": "dft", "known_error": "On metals of V to Ni other than oxides and halides in our tests, it told rightly whether a magnet has a net moment or is an antiferromagnet in 82 of 96, made strong magnets' net moments 14% too large on average, and gave moments to 13 of 22 that have no magnetic order. Its competing phases and elements may have used any of our builds. Put on one zero, their energies agreed within 0.13 meV per atom in nine of ten, but about one magnetic run in fifty ended in another state."}, "notes": ["The moments are spins alone, and a site's is that within a sphere whose radius is about 0.4 of its atom's shortest bond.", "A label such as Y2 counts that element's sites, in the structure's order.", "r²SCAN puts the magnetic metals Cr, Fe and Co too low in energy beside many of their compounds, so one that has been made can seem unstable, most of all where that element is among its competing phases.", "Plain r²SCAN's moments in the antiferromagnetic metals that we tested were about right where the measured ones are large, but 1 to 2 μB too high where those are about 2 μB or less. Plain r²SCAN also gives moments, small or large, to many metals that have no magnetic order."], "caution": "Some of these results are doubtful; see the notes after them.", "values": {"magnetic_order": "antiferromagnetic", "kind_of_order_is_decided_in_this_method": true, "net_moment_μB_per_formula_unit": 0.0, "site_moments_μB": {"Y2": [0.17, -0.17, 0.05, -0.05], "Co": [1.38, -1.38, 1.32, -1.32]}, "list_of_orders": [{"order": "the ground state's order (spins opposed in none of the Co–Co pairs at 2.26 Å, half at 4.25 Å and all at 7.11 Å)", "energy_meV_per_magnetic_atom": -50}, {"order": "spins opposed in none of the Co–Co pairs at 2.26 Å, half at 4.25 Å and none at 7.11 Å", "energy_meV_per_magnetic_atom": -38}, {"order": "parallel spins", "energy_meV_per_magnetic_atom": 0}, {"order": "spins opposed in none of the Co–Co pairs at 2.26 Å, all at 4.25 Å and all at 7.11 Å", "energy_meV_per_magnetic_atom": 13.1}, {"order": "spins opposed in all of the Co–Co pairs at 2.26 Å, half at 4.25 Å and half at 7.11 Å (0.7 μB on Co)", "energy_meV_per_magnetic_atom": 105}]}, "structure": {"cell": {"a": 7.437, "c": 13.758}, "sites": [["Y", "4c", 0, 0, 0], ["Y", "16l", 0.1697, 0.6697, 0.1411], ["Co", "8h", 0.3931, 0.8931, 0], ["Ge", "4a", 0, 0, 0.25]], "relaxed_in": "r²SCAN", "starting_structure": "a calculated one from the Alexandria database"}, "ground_state": {"method": "r²SCAN", "program": "dft", "energy_above_hull_meV_per_atom": 50}, "notes_on_the_results": {"notes": ["By their coarse meshes of k-points, the list's energies can be several meV off.", "Spins are parallel out to 2.25 Å, and opposed in half of the Co–Co pairs at 4.28 Å and in all at 6.06 Å. The spins form alternating (110) layers, 1.1 to 3.0 Å apart.", "This is the lowest state found from ten collinear starts. The list's distances and energies, per Co, are from rougher runs with fewer k-points, on the structure relaxed from parallel spins. With the two compared states relaxed and with the full k-points, this state lies 51 meV per Co below parallel spins. The list leaves out further states, from +14.1 up."]}}